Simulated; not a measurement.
{"property": "XPS core-level shifts at a defect", "host": "rutile SnO₂", "formula": "SnO2", "space_group": "P4_2/mnm", "defect": "Ga on a site of Sn next to Sb on a site of Sn", "symbol": "Ga_Sn–Sb_Sn(0)", "charge": 0, "series": ["Core-level shifts of Ga in rutile SnO₂", "Core-level shifts of Sb in rutile SnO₂", "Core-level shifts of the host's atoms around a guest on a site of Sn next to Sb on a site of Sn in rutile SnO₂"], "method": "Every value is calculated by DFT, and not measured, in the plane-wave PAW program VASP 6.6.1. The cell has 120 sites, on a lattice from r²SCAN in our DFT code, with one mean-value k-point, a cutoff of 410 eV, a finer grid for the density than usual and the PAW files Ga_d_GW, O, Sb_d_GW and Sn_d. The start is the lowest state of this charge in an earlier search of many sites, shapes and spins, in r²SCAN and HSE06. Its relaxation is in the meta-GGA r²SCAN, as a closed shell. That state's bonds, charges and core levels are used to choose at most three atoms, within 5.5 Å of the defect. On that structure, r²SCAN, the screened hybrid HSE06 and the GGA PBEsol give each one's binding energy as the difference of two total energies (ΔSCF), without and with a whole core hole. Its electron leaves the cell, the valence electrons relax, and the atoms and the other core electrons are held. The hole has no spin, and there is no spin–orbit coupling. Such an energy holds a constant of the PAW file, so only its shift is given, from a reference in the same supercell. Our own code aligns each cell with the perfect one by its far atoms' core levels, and takes out the potential of a charged defect's images, as Kumagai and Oba's point charges (Phys. Rev. B 89, 195205) in the crystal's calculated static permittivity. Bader charges are from critic2, with the smooth valence density summed in the whole density's basins, so they can differ from all-electron ones. The warm-ups start from neutral atoms' density, which in a charged cell draws a harmless warning from VASP's mixer (BRMIX).", "definitions": "A positive shift is to a higher binding energy. It's that between two peaks of one sample, with one Fermi level, in the limit of few defects. A defect that moves the Fermi level also moves all the peaks together, which isn't counted. A charged defect's own potential is counted, with no screening by free carriers or by a nearby defect of the other sign. The initial-state part is from the Kohn–Sham core level in the ground state, and the screening part is the rest, which is negative where the electrons screen the hole better than at the reference. The final state is the one that an SCF with a closed shell reached, and there are no satellites, widths or intensities. Few atoms lie beside a dilute defect, so a shift doesn't show that its peak could be seen. A small v is a vacancy.", "lab_check": "This method missed its lab check, whose mark was a mean miss of 25%. On 36 shifts of a host's atom with one or two known bonds changed, r²SCAN's mean miss was 0.63 eV, or 56% of the measured shifts' mean size (59% in HSE06 and 52% in PBEsol). Of the 34 that were measured at 0.3 eV or more, it gave 33 the right sign and 1 almost no shift, but it gave the smaller shift of Si–H in silicon the wrong sign. All are lines of O, C, Si, Ge or As, so no metal's line was checked, and none was measured at a lone defect in a bulk crystal. They are of the same bond at a surface, at an interface or in a film, where its strain, screening and charge differ. Our shift was too large in 13 of the 14 where our defect was charged (mostly O–H), and too small in 15 of the 22 where it was neutral. On 6 shifts between two forms of a guest, mostly in heavily doped or implanted samples, r²SCAN's mean miss was 2.55 eV (89%), with every sign right. Most of that miss is from two shifts in SiO₂ between forms of opposite charge, which it made about 2.5 times too large.", "known_error": "In our tests in r²SCAN, a cell about twice as large moved 35 shifts at 16 charged defects by a mean 0.02 eV (1.5% of their mean size) and at most 0.08, and 12 shifts at 6 neutral ones by a mean 0.04 eV (6%) and at most 0.15, at a deep defect in silicon. A cutoff of 600 eV with harder PAW files for the light elements moved 20 shifts by a mean 0.01 eV (0.7%). Like atoms' core levels in the perfect cells differ by up to 0.04 eV, and mostly by under 0.01, so a shift of under 0.1 eV means little. Searching 61 defects again, with three times the random moves, found a lower state at 7 of their 183 stable charges (4%).", "lines": [{"line": "Ga 2p", "atom": "Ga1", "which": "the defect's own Ga", "neighbours_in_r²SCAN": "6 O at 1.99 to 2.08 Å", "Bader_charge_in_r²SCAN_e": 2.02, "against": "the line of Ga_Sn(-1) in the same crystal", "shift_eV": {"r²SCAN": 0.54, "HSE06": 0.55, "PBEsol": 0.51}, "agreement_between_methods": "The three methods agree on the sign. They span 0.04 eV, or 8% of their mean size.", "parts_in_r²SCAN_eV": {"initial_state": 0.55, "screening": -0.01}, "alignment_and_images_included_in_r²SCAN_eV": 0.28, "reference_sites_in_r²SCAN": [{"neighbours": "6 O at 2.01 Å", "Bader_charge_e": 2.02}]}, {"line": "Sb 3d", "atom": "Sb2", "which": "the defect's own Sb", "neighbours_in_r²SCAN": "6 O at 1.98 to 2.03 Å", "Bader_charge_in_r²SCAN_e": 3.05, "against": "the line of Sb_Sn(+1) in the same crystal", "shift_eV": {"r²SCAN": -0.47, "HSE06": -0.47, "PBEsol": -0.44}, "agreement_between_methods": "The three methods agree on the sign. They span 0.03 eV, or 7% of their mean size.", "parts_in_r²SCAN_eV": {"initial_state": -0.47, "screening": 0.0}, "alignment_and_images_included_in_r²SCAN_eV": -0.42, "reference_sites_in_r²SCAN": [{"neighbours": "6 O at 2.00 Å", "Bader_charge_e": 3.07}]}, {"line": "O 1s", "atom": "O3", "which": "the O whose bonds the defect changes most, or one of several such, which is on or near a site of its own, 2.0 Å from the nearest part of the defect", "neighbours_in_r²SCAN": "1 Sb at 1.98 Å, 1 Ga at 2.08 Å and 1 Sn at 2.08 Å", "Bader_charge_in_r²SCAN_e": -1.27, "against": "the line of O in the perfect crystal", "shift_eV": {"r²SCAN": 0.04, "HSE06": 0.05, "PBEsol": 0.05}, "agreement_between_methods": "The three methods agree that it's within 0.1 eV of zero. They span 0.01 eV.", "parts_in_r²SCAN_eV": {"initial_state": 0.12, "screening": -0.08}, "alignment_and_images_included_in_r²SCAN_eV": -0.15, "reference_sites_in_r²SCAN": [{"neighbours": "3 Sn at 2.06 to 2.07 Å", "Bader_charge_e": -1.29}]}], "structure_in_r²SCAN": {"shape": "One Ga lies on a 6-fold site of Sn, with 6 O at 1.99 to 2.08 Å. One Sb lies on a 6-fold site of Sn, with 6 O at 1.98 to 2.03 Å. Those two atoms are 3.17 Å apart.", "largest_force_eV_per_Å": 0.02, "triplet_above_the_closed_shell_at_this_structure_and_k_point_eV": 2.52, "nearest_and_most_shifted_atoms": {"columns": "atom, x, y and z (Å from the defect's middle), Bader charge (e), and initial-state shift (eV; Ga 2p, O 1s, Sb 3d and Sn 3d) from its own site in the perfect crystal, or for one of the defect's own atoms from its reference", "rows": ["Ga1 0.000 0.000 -1.586 +2.02 +0.55", "Sb2 0.000 0.000 1.586 +3.05 -0.47", "O3 0.895 -0.896 0.063 -1.27 +0.12", "O4 -0.895 0.897 0.062 -1.27 +0.12", "O5 0.907 -0.910 -3.108 -1.29 -0.42", "O6 -0.906 0.911 -3.108 -1.29 -0.42", "O7 -1.410 -1.412 -1.554 -1.28 -0.32", "O8 1.410 1.412 -1.553 -1.28 -0.32", "O9 1.415 1.412 1.644 -1.29 +0.43", "O10 -1.415 -1.411 1.643 -1.29 +0.43", "O11 -0.900 0.903 3.162 -1.28 +0.44", "O12 0.900 -0.903 3.163 -1.28 +0.44", "Sn13 0.000 0.000 -4.710 +2.58 -0.15", "Sn14 0.000 0.000 4.845 +2.58 +0.24", "O15 -3.304 1.459 1.642 -1.29 +0.02", "O16 3.304 -1.459 1.642 -1.29 +0.02"]}, "references": {"Ga_Sn(-1)": "One Ga lies on a 6-fold site of Sn, with 6 O at 2.01 Å.", "Sb_Sn(+1)": "One Sb lies on a 6-fold site of Sn, with 6 O at 2.00 Å."}, "primitive_cell_Å": ["0.0000 0.0000 3.2007", "4.7596 0.0000 0.0000", "0.0000 4.7596 0.0000"], "supercell_matrix": [[-2, 2, -1], [2, -1, -2], [-2, -2, 1]], "nearest_image_Å": 12.4}, "run_times": ["r²SCAN relaxation in VASP, with core levels and a triplet's single point, 3 runs (120 atoms): 623 to 1,373 s each on 16 vCPUs (AMD EPYC).", "r²SCAN relaxation of the perfect cell in VASP, with core levels (120 atoms): 289 s on 16 vCPUs (AMD EPYC).", "r²SCAN single point in VASP, and its Bader charges in critic2, 4 runs (120 atoms): 287 to 400 s each on 16 vCPUs (AMD EPYC, Intel Xeon).", "r²SCAN single points without a core hole and with each, in VASP, from a semilocal warm-up, 4 runs (120 atoms): 480 to 1,194 s each on 16 vCPUs (AMD EPYC).", "HSE06 single point without a core hole, in VASP, from a semilocal warm-up, 4 runs (120 atoms): 809 to 1,074 s each on 16 vCPUs (AMD EPYC).", "HSE06 single point with a core hole, in VASP, from a semilocal warm-up, 6 runs (120 atoms): 551 to 1,359 s each on 16 vCPUs (AMD EPYC, Intel Xeon).", "PBEsol single points without a core hole and with each, in VASP, from a semilocal warm-up, 4 runs (120 atoms): 224 to 393 s each on 16 vCPUs (AMD EPYC).", "PBEsol single point without a core hole, in VASP, from a semilocal warm-up (120 atoms): 115 s on 16 vCPUs (AMD EPYC)."]}